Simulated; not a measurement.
{"formula": "MgZnGa5", "space_group": "P4/mmm", "property": "electric field gradients and quadrupole couplings", "method": {"name": "r²SCAN", "program": "dft", "known_error": "In our tests on 74 crystals, 83 quadrupole couplings of various elements lay typically 10% from the measured ones, and within 25% four times in five, though small ones can be far off."}, "notes": ["The gradients are for atoms at rest. Vzz is the tensor's principal value of largest size. A coupling is the size of eQVzz/h, for the isotope's tabulated quadrupole moment Q (Stone, IAEA, INDC(NDS)-0833, 2021). A site's number counts its element's sites in the structure's order."], "caution": "Some of these results are doubtful; see the notes after them.", "structure": {"cell": {"a": 4.066, "c": 7.613}, "sites": [["Mg", "1a", 0, 0, 0], ["Zn", "1b", 0, 0, 0.5], ["Ga", "1c", 0.5, 0.5, 0], ["Ga", "4i", 0, 0.5, 0.28]], "relaxed_in": "r²SCAN", "starting_structure": "a calculated one from the Alexandria database"}, "values": {"sites": {"Mg": {"Vzz_1e21_V_per_m2": 0.36, "asymmetry": 0.0, "isotope": "25Mg", "quadrupole_coupling_size_MHz": 1.74, "highest_NQR_line_MHz": 0.523}, "Zn": {"Vzz_1e21_V_per_m2": null}, "Ga1": {"Vzz_1e21_V_per_m2": 3.57, "asymmetry": 0.0, "Vzz_axis": "along c", "isotope": "69Ga", "quadrupole_coupling_size_MHz": 14.8, "highest_NQR_line_MHz": 7.39}, "Ga2": {"Vzz_1e21_V_per_m2": -3.26, "asymmetry": 0.76, "Vzz_axis": "at right angles to c", "isotope": "69Ga", "quadrupole_coupling_size_MHz": 13.5, "highest_NQR_line_MHz": 7.38}}}, "ground_state": {"method": "r²SCAN", "program": "dft", "energy_above_hull_meV_per_atom": 105, "magnetic_order": "none"}, "notes_on_the_results": {"notes": ["In 10²¹ V/m², Vzz comes out as +0.04 (asymmetry 0.00) at Zn. That isn't given as a value, since it changes much with the k-points.", "By Löwdin's projections, Ga1's p orbital along the axis of Vzz holds 0.62 electrons, and the two across it 0.82 each on average; Ga2's p orbital along the axis of Vzz holds 0.82 electrons, and the two across it 0.70 each on average. These counts move charge from anions to cations, so they compare only between sites with like neighbours, and to about 0.03 electron. In our tests an imbalance of under 0.2 electron followed the gradient poorly.", "At Mg, a coarser mesh of k-points may change the gradient by up to a quarter, or by 0.04 × 10²¹ V/m² where it is small.", "The remaining notes are on the crystal's structure and ground state.", "The crystal's relaxation moved far from the starting structure."]}, "run_times": {"this_property": ["r²SCAN single point with electric field gradients (7 atoms, 3,150 k-points): 11 s on 16 vCPUs (AMD EPYC).", "r²SCAN single point with electric field gradients (7 atoms, 1,452 k-points): 19 s on 4 vCPUs (AMD EPYC).", "r²SCAN single point (7 atoms, 720 k-points): 17 s on 4 vCPUs (AMD EPYC).", "Together these used 5.3 vCPU-minutes."]}}